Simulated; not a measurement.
{"formula": "Ba5Sr2Au", "space_group": "Cmc2_1", "property": "Bader charges", "method": {"name": "r²SCAN, with Bader's analysis of the density", "program": "our DFT code", "known_error": "In our tests on over 100 crystals, our DFT code's and VASP's mean charges of an element differed by 0.01 e in the median, and by about 0.3 e at most, in perchlorates, where our DFT code's match a calculation with all the electrons."}, "notes": ["Sites are numbered by element in the order of the structure's list, and are given only where an element's atoms differ by 0.05 e or more.", "A Bader charge is not an oxidation state: in a salt it's usually smaller, and in an alloy it also counts how the atoms share the space.", "Our own script averages the atoms' charges, and gives any maximum of the density on a bond between two like atoms of a non-metal or metalloid to those atoms.", "Electrons between the atoms, as in an electride, count as an atom's unless the density has a maximum there.", "The values leave out spin–orbit coupling.", "The remaining notes are on the crystal's structure and ground state.", "r²SCAN can give a metal moments that are too large, or that the real one lacks, and can choose the wrong order."], "caution": "The crystal's structure or ground state is in some doubt; see the notes after the results.", "values": {"mean_charges_e": {"Ba": 0.26, "Sr": 0.43, "Au": -2.1}, "charges_of_unlike_sites_e": {"Ba1": 0.27, "Ba2": 0.16, "Ba3": 0.22, "Ba4": 0.17, "Ba5": 0.22, "Ba6": 0.16, "Ba7": 0.29, "Ba8": 0.43}, "mean_basin_volumes_Å3": {"Ba": 57.0, "Sr": 47.7, "Au": 52.9}, "electrons_outside_the_atoms_per_formula_unit": 0.08}, "structure": {"cell": {"a": 8.398, "b": 21.187, "c": 19.575}, "sites": [["Ba", "4a", 0, 0.119, 0], ["Ba", "4a", 0, 0.1218, 0.4413], ["Ba", "4a", 0, 0.1235, 0.22], ["Ba", "4a", 0, 0.376, 0.7124], ["Ba", "4a", 0, 0.3791, 0.9366], ["Ba", "4a", 0, 0.3796, 0.4953], ["Ba", "8b", 0.2483, 0.4623, 0.3159], ["Ba", "8b", 0.2497, 0.2828, 0.1183], ["Sr", "8b", 0.2497, 0.2844, 0.3186], ["Sr", "8b", 0.2498, 0.4624, 0.1192], ["Au", "4a", 0, 0.1285, 0.7198], ["Au", "4a", 0, 0.3722, 0.2176]], "relaxed_in": "r²SCAN", "starting_structure": "a calculated one from the Alexandria database"}, "ground_state": {"method": "r²SCAN", "program": "our DFT code", "energy_above_hull_meV_per_atom": 62, "magnetic_order": "ferromagnetic", "kind_of_order_is_decided_in_this_method": false}, "notes_on_the_results": {"notes": ["The density has maxima away from the nuclei, whose 0.08 electrons per formula unit belong to no atom.", "The remaining notes are on the crystal's structure and ground state.", "The crystal's relaxation began in space group Pbam with 16 atoms in the primitive cell, and didn't keep that symmetry.", "The magnetic order is undecided, since the lowest states are too close to rank with confidence."]}, "run_times": {"this_property": ["Our DFT code, r²SCAN single point with Bader charges, with its SCF unconverged (32 atoms, 72 k-points, spin-polarised): 55 min on 16 vCPUs (Intel Xeon).", "Our DFT code, r²SCAN single point with Bader charges (32 atoms, 72 k-points, spin-polarised): 47 min on 32 vCPUs (Intel Xeon).", "Together these used 39 vCPU-hours."]}}